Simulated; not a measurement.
{"formula": "Pd7SnP2", "space_group": "I4/mmm", "property": "Mössbauer parameters", "of": {"nucleus": "119Sn"}, "method": {"name": "r²SCAN", "program": "dft", "known_error": "In our tests its isomer shifts missed 27 measured ones by 0.12 mm/s on average, and its splittings were typically a quarter off, and too large for tin(II)."}, "notes": ["The parameters are for atoms at rest. Velocities are for the γ ray of 23.87 keV. The splitting has the sign of eQVzz, for the excited level's tabulated quadrupole moment Q of −132 mb (Stone, IAEA, INDC(NDS)-0833, 2021).", "The isomer shift is against CaSnO₃ or SnO₂, from the density at the nucleus by a straight line that is fitted to the measured shifts of 27 sites. How well it ranks similar crystals hasn't been tested.", "Spin–orbit coupling is left out, which can move the gradients at and beside Sn. In our tests it moved some heavy elements' by next to nothing, and Bi's in Bi₂Se₃ by over half."], "structure": {"cell": {"a": 3.986, "c": 19.543}, "sites": [["Pd", "2a", 0, 0, 0], ["Pd", "4d", 0, 0.5, 0.25], ["Pd", "8g", 0, 0.5, 0.1061], ["Sn", "2b", 0, 0, 0.5], ["P", "4e", 0, 0, 0.1737]], "relaxed_in": "r²SCAN", "starting_structure": "a calculated one from the Alexandria database"}, "values": {"sites": {"Sn": {"isomer_shift_mm_per_s": 1.59, "quadrupole_splitting_mm_per_s": -0.03, "Vzz_1e21_V_per_m2": 0.41, "asymmetry": 0, "Vzz_axis": "along c"}}}, "ground_state": {"method": "r²SCAN", "program": "dft", "energy_above_hull_meV_per_atom": 16, "magnetic_order": "none"}, "notes_on_the_results": {"notes": ["By Löwdin's projections, Sn's valence shell holds 1.41 s and 2.67 p electrons, of which the p orbital along the axis of Vzz holds 0.92 electrons, and the two across it 0.87 each on average. These counts move charge from anions to cations, so they compare only between sites with like neighbours, and to about 0.03 electron. In our tests an imbalance of under 0.2 electron followed the gradient poorly. In a few test crystals an s electron was worth about +3.6 mm/s of shift, and a p electron −0.4."]}, "run_times": {"this_property": ["r²SCAN single point with electric field gradients, 2 runs (10 atoms): 10 s (1,600 k-points) and 14 s (2,700 k-points) on 16 vCPUs (AMD EPYC).", "r²SCAN single point (10 atoms, 675 k-points): 19 s on 4 vCPUs (AMD EPYC).", "Together these used 7.7 vCPU-minutes."]}}